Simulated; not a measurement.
{"material": "amorphous Hf₅₉La₄₁ oxide", "family": "amorphous high-κ oxides", "design": {"base": "Hf", "second": "La", "second_percent": 41, "third": null, "third_percent": 0, "fourth": null, "fourth_percent": 0, "nitrogen": 0}, "nominal_atomic_percent": {"Hf": 21.11, "La": 14.67, "O": 64.22}, "method": "One cell of this glass, which learned potentials quenched from the melt and DFT then relaxed. One cell's values scatter about the glass's. Springs kept the hot anions from pairing. So fast a quench leaves more disorder than a real glass has, and the composition may really crystallise or unmix. VASP then calculated the cells in r²SCAN+rVV10 at one k-point, without spin. A cell counts as relaxed if no force is over 0.15 eV/Å. A learned potential proposes how the ions follow a strain or a field, and directions in which it slides are pinned. That can leave one cell's modulus a fifth too high. The moduli are Voigt's averages, an upper bound. Neighbours are counted within 1.32 times the cation's usual distance to its three nearest anions, and their means are over the cations. The mean bond length averages each kind of bond's median. The formation energy is from the elements' crystals and molecules, whose runs had their own cutoff and k-meshes, with no correction. The electrons' responses are plain r²SCAN's. The spectrum is of independent electrons on a finer mesh, with the empty bands raised by HSE06's shift. Tauc's line is fitted where α is 30,000 to 200,000 per cm, and no gap is given where it ends well below the cells' lowest transitions. The index is at 633 nm, from ε∞ in a finite field, with that spectrum's dispersion.", "check_against_measurements": {"summary": "Against measurements on dense films and bulk glasses of oxides and oxynitrides, this method's mean error, and its root-mean-square error in a change, were: density 1% low and 5% (45 cases); Young's modulus 18% low and 21% (29 cases); index 1% high and 3% (34 cases); dielectric constant κ 3% low and 37% (76 cases); Tauc gap 13% low and 23% (31 cases, and 1 with no value). Over amorphous materials of all sorts, they were 1% high and 2% for 50 bond lengths, and 1% high and 13% for 53 coordination numbers. No formation energy or thermal conductivity was compared.", "properties": {"density": {"bar": "met", "least_change_taken_as_resolved": "12%"}, "Young's modulus": {"bar": "missed, with an error in a change of 21% (23% among films), against a bar of 11% and 64% for predicting no change", "least_change_taken_as_resolved": "26%"}, "refractive index": {"bar": "missed, with an error in a change of 4.1% among films, against a bar of 3.5% and 19% for predicting no change", "least_change_taken_as_resolved": "7%"}, "dielectric constant κ": {"bar": "missed, with an error in a change of 37% (45% among films), against a bar of 15% and 90% for predicting no change", "least_change_taken_as_resolved": "57%"}, "Tauc gap": {"bar": "missed, with an error in a change of 23%, against a bar of 9% and 39% for predicting no change", "least_change_taken_as_resolved": "26%"}, "mean bond length": {"bar": "missed, with an error in a change of 2.7% among films, against a bar of 2% and 22% for predicting no change", "least_change_taken_as_resolved": "4%"}, "mean coordination number": {"bar": "missed, with an error in a change of 13% (15% among films), against a bar of 10% and 69% for predicting no change", "least_change_taken_as_resolved": "17%"}}}, "known_limit": "In the comparison with measurements, five of nine films with much La or Zr had a calculated κ of 1.6 to 1.8 times the measured one, though two of LaLuO₃ had a third too little. So a rise in κ that comes from adding either may not be real.", "atoms_in_the_cell": {"Hf": 21, "La": 14, "O": 63}, "density_g_per_cm3": 7.886, "youngs_modulus_gpa": 104.613, "mean_coordination": 6.543, "mean_bond_length_angstrom": 2.281, "formation_energy_ev_per_atom": -3.758, "bulk_modulus_gpa": 92.846, "shear_modulus_gpa": 39.861, "failures": [], "structure_from_the_learned_potential": {"cubic_cell_side_angstrom": 11.226, "positions_angstrom": {"Hf": [[0.328, 8.135, 5.234], [0.293, 11.007, 3.545], [10.125, 4.532, 10.765], [0.623, 6.064, 7.998], [3.028, 9.376, 2.763], [5.806, 10.921, 0.491], [2.284, 3.872, 6.28], [6.94, 3.993, 4.02], [4.356, 4.801, 2.215], [2.56, 0.528, 0.495], [9.765, 8.452, 8.889], [7.248, 1.181, 5.79], [5.958, 7.5, 3.182], [9.461, 5.815, 2.935], [1.085, 3.369, 2.414], [1.906, 0.665, 6.263], [5.613, 4.203, 7.178], [10.685, 10.499, 0.422], [7.713, 5.875, 8.756], [6.839, 4.824, 0.338], [9.959, 10.77, 6.576]], "La": [[2.341, 9.322, 8.74], [4.294, 7.264, 6.164], [1.044, 7.216, 0.315], [7.742, 10.127, 3.362], [4.873, 7.813, 10.823], [8.056, 1.849, 9.276], [6.509, 9.743, 8.039], [0.332, 1.613, 9.238], [3.01, 4.464, 10.213], [4.12, 1.475, 3.806], [8.289, 7.221, 5.777], [9.083, 2.026, 1.806], [10.32, 3.161, 5.435], [4.337, 1.262, 8.785]], "O": [[10.497, 4.127, 3.267], [4.041, 11.045, 1.87], [7.371, 3.945, 8.255], [1.86, 3.501, 4.307], [6.055, 5.906, 9.969], [0.559, 5.377, 10.048], [9.738, 6.215, 8.227], [8.023, 7.414, 3.242], [2.216, 4.886, 8.093], [6.053, 1.186, 10.418], [5.557, 6.316, 1.456], [10.423, 6.826, 4.427], [6.056, 0.324, 4.443], [4.004, 4.953, 6.137], [4.023, 8.041, 3.837], [8.423, 5.041, 4.887], [6.407, 0.91, 7.603], [5.972, 9.115, 1.955], [3.41, 2.08, 6.104], [7.801, 4.671, 2.229], [6.315, 8.204, 5.123], [0.505, 7.882, 9.085], [2.423, 4.939, 1.691], [1.087, 10.859, 10.45], [4.565, 8.456, 8.199], [2.578, 2.099, 1.825], [9.178, 10.349, 8.492], [2.309, 11.13, 4.349], [2.916, 6.839, 10.187], [3.864, 10.727, 10.512], [9.093, 1.47, 6.841], [3.261, 10.885, 7.361], [4.533, 3.521, 8.647], [6.432, 9.59, 10.375], [10.226, 8.548, 6.836], [8.469, 5.787, 10.653], [1.268, 8.835, 3.618], [11.203, 0.798, 5.341], [8.023, 10.465, 5.871], [10.347, 9.774, 4.725], [0.395, 4.909, 6.318], [0.008, 1.657, 2.883], [10.024, 3.298, 9.21], [10.117, 8.788, 10.918], [6.39, 6.067, 7.057], [8.198, 2.278, 4.157], [1.687, 7.508, 6.637], [10.457, 6.001, 1.245], [0.621, 10.845, 7.574], [5.534, 5.582, 3.9], [1.114, 2.363, 7.147], [8.117, 3.29, 11.224], [4.949, 4.053, 0.468], [9.772, 0.82, 10.9], [2.968, 8.338, 1.155], [2.457, 1.98, 10.221], [7.256, 0.395, 1.675], [5.326, 3.214, 2.942], [1.277, 10.607, 1.703], [6.186, 3.024, 5.681], [11.095, 3.233, 0.687], [7.86, 7.903, 8.344], [9.857, 10.705, 2.263]]}}, "structure_relaxed_by_dft": {"cubic_cell_side_angstrom": 11.216, "positions_angstrom": {"Hf": [[0.337, 8.117, 5.233], [0.29, 10.987, 3.543], [10.1, 4.532, 10.763], [0.623, 6.056, 8.008], [3.022, 9.38, 2.766], [5.805, 10.896, 0.517], [2.279, 3.87, 6.263], [6.931, 3.985, 4.014], [4.332, 4.79, 2.225], [2.559, 0.535, 0.492], [9.753, 8.44, 8.893], [7.245, 1.187, 5.783], [5.94, 7.493, 3.17], [9.441, 5.806, 2.939], [1.083, 3.38, 2.397], [1.907, 0.65, 6.256], [5.61, 4.197, 7.168], [10.677, 10.489, 0.424], [7.702, 5.865, 8.745], [6.824, 4.814, 0.342], [9.951, 10.752, 6.575]], "La": [[2.336, 9.306, 8.738], [4.293, 7.254, 6.15], [1.05, 7.198, 0.327], [7.743, 10.108, 3.374], [4.874, 7.8, 10.797], [8.062, 1.821, 9.276], [6.496, 9.732, 8.025], [0.336, 1.631, 9.229], [3.018, 4.46, 10.201], [4.124, 1.473, 3.8], [8.281, 7.242, 5.763], [9.085, 2.029, 1.82], [10.312, 3.153, 5.43], [4.356, 1.255, 8.802]], "O": [[10.476, 4.112, 3.253], [4.04, 11.047, 1.884], [7.36, 3.931, 8.255], [1.892, 3.563, 4.271], [6.033, 5.88, 9.956], [0.556, 5.367, 10.044], [9.728, 6.202, 8.248], [8.004, 7.416, 3.227], [2.203, 4.858, 8.084], [6.068, 1.172, 10.424], [5.545, 6.299, 1.458], [10.411, 6.823, 4.412], [6.047, 0.322, 4.445], [4.0, 4.951, 6.145], [4.013, 8.038, 3.831], [8.411, 5.047, 4.873], [6.405, 0.917, 7.597], [5.948, 9.104, 1.933], [3.391, 2.078, 6.076], [7.794, 4.651, 2.228], [6.307, 8.218, 5.11], [0.501, 7.876, 9.081], [2.403, 4.959, 1.645], [1.085, 10.851, 10.441], [4.57, 8.445, 8.182], [2.582, 2.105, 1.825], [9.173, 10.343, 8.495], [2.313, 11.099, 4.346], [2.902, 6.858, 10.14], [3.867, 10.715, 10.519], [9.087, 1.466, 6.833], [3.269, 10.893, 7.371], [4.517, 3.514, 8.628], [6.419, 9.581, 10.359], [10.223, 8.525, 6.838], [8.44, 5.797, 10.656], [1.257, 8.828, 3.606], [11.194, 0.783, 5.333], [8.02, 10.449, 5.856], [10.342, 9.746, 4.731], [0.394, 4.919, 6.309], [0.027, 1.667, 2.901], [10.023, 3.303, 9.193], [10.112, 8.773, 10.919], [6.393, 6.059, 7.044], [8.19, 2.272, 4.16], [1.706, 7.513, 6.64], [10.444, 5.977, 1.244], [0.621, 10.817, 7.558], [5.514, 5.578, 3.897], [1.096, 2.357, 7.113], [8.132, 3.298, 11.213], [4.932, 4.04, 0.486], [9.766, 0.819, 10.887], [2.959, 8.349, 1.146], [2.459, 1.988, 10.213], [7.256, 0.389, 1.686], [5.328, 3.21, 2.943], [1.272, 10.613, 1.699], [6.177, 3.015, 5.673], [11.099, 3.227, 0.674], [7.852, 7.894, 8.326], [9.849, 10.718, 2.269]]}}, "run_times": ["melt and quench on the learned potential PET-MAD-S 1.6 (with VASP's single points, to correct its pressure), 6 runs (98 to 103 atoms): 3,716 to 12,374 s each on 4 vCPUs (AMD EPYC, Intel Xeon).", "r²SCAN+rVV10 relaxation in VASP, 6 runs (98 to 103 atoms): 585 to 4,659 s each on 16 vCPUs (AMD EPYC, Intel Xeon).", "r²SCAN response to a field in VASP, 4 runs (98 to 103 atoms): 1,738 to 3,389 s each on 16 vCPUs (AMD EPYC, Intel Xeon).", "r²SCAN+rVV10 force constants in VASP, 4 runs (98 to 103 atoms): 907 to 2,552 s each on 16 vCPUs (AMD EPYC).", "r²SCAN+rVV10 elastic constants in VASP, 6 runs (98 to 103 atoms): 1,480 to 4,938 s each on 16 vCPUs (AMD EPYC).", "HSE06 levels in VASP, 4 runs (98 to 103 atoms): 347 to 561 s each on 16 vCPUs (AMD EPYC, Intel Xeon).", "r²SCAN optical spectrum in VASP, 4 runs (98 to 103 atoms): 807 to 1,720 s each on 16 vCPUs (AMD EPYC)."]}